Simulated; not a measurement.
{"formula": "NaZnSbS3", "space_group": "P2_1/m", "property": "refractive index and optical absorption", "method": {"name": "r²SCAN+rVV10 by independent particles, moved to HSE06's gap, without excitons, local fields, phonons or spin–orbit coupling", "program": "dft", "known_error": "In our tests on 54 crystals with direct gaps over 1.2 eV, it missed the refractive index measured below the gap by 3% on average, while Abbe numbers were about a quarter too high, and absorption near the edge was often only half the measured."}, "notes": ["If p, d or f levels of Sb form a band edge, spin–orbit coupling mixes them, which can brighten a weak or forbidden transition, though not one that parity forbids, and can shrink the spread between polarisations.", "The onsets share the error of HSE06's gap. In our tests on 150 semiconductors to which it gave 1 to 4 eV, HSE06 missed the measured gap by 0.3 eV on average, and was up to about 1 eV too narrow in ionic ones.", "Coordinates of k are in the reciprocal axes of the conventional cell.", "The remaining notes are on the crystal's structure and ground state.", "The gap in r²SCAN+rVV10 is typically 20 to 30% too narrow, by our tests."], "caution": "Some of these results are doubtful; see the notes after them.", "values": {"refractive_index_at_long_wavelengths": 2.41, "electronic_permittivity": 5.79, "refractive_index_at_589_nm": 2.6, "refractive_index_at_589_nm_by_polarisation": {"at 8° from a": 2.26, "nearly perpendicular to the ab plane": 2.72, "along b": 2.78}, "birefringence_at_long_wavelengths": 0.377, "birefringence_at_589_nm": 0.519, "abbe_number": null, "onset_of_direct_absorption_at_1_per_μm_eV": 2.86, "onset_above_band_gap_eV": 0.44, "onset_of_direct_absorption_at_10_per_μm_eV": 3.37, "direct_absorption_at_589_nm_per_μm": 0, "efficiency_of_an_ideal_solar_cell_0.5_μm_thick_by_direct_absorption_percent": 5.6}, "structure": {"cell": {"a": 7.812, "b": 3.847, "c": 10.318, "beta": 98.09}, "sites": [["Na", "2e", 0.2537, 0.25, 0.2503], ["Zn", "2e", 0.6098, 0.25, 0.0888], ["Sb", "2e", 0.1487, 0.25, 0.6431], ["S", "2e", 0.5452, 0.25, 0.8582], ["S", "2e", 0.8396, 0.25, 0.5666], ["S", "2e", 0.8936, 0.25, 0.1874]], "relaxed_in": "r²SCAN+rVV10", "starting_structure": "a calculated one from the Alexandria database"}, "ground_state": {"method": "r²SCAN+rVV10", "program": "dft", "energy_above_hull_meV_per_atom": 97, "magnetic_order": "none"}, "notes_on_the_results": {"notes": ["Every transition is moved up by 0.59 eV, which makes the least direct gap 2.70 eV, as in HSE06. The band gap in HSE06 is 2.42 eV, and without phonons nothing is absorbed between the two.", "The transition across r²SCAN+rVV10's least direct gap, at a point near k = (0.45, 0, −0.39), is weak: its Kane energy 2|p|²/m is 0.05 eV, as a mean over polarisations. The first transition at that point whose mean Kane energy is 1 eV or more lies 1.33 eV higher.", "Some polarisation reaches 1 per μm at 2.80 eV, and each has done so by 3.07 eV. But they don't all reach it at once until 3.29 eV.", "Up to 10 eV, the mean ε₂, smoothed by 0.1 eV, has peaks of 5.9 at 3.7 eV, 8.7 at 5.0 eV and 7.0 at 6.0 eV.", "The mean index rises by 0.1832 from 656 to 486 nm, for an Abbe number of 8.7, which doesn't count, since the crystal absorbs at or near those wavelengths.", "Sunlight (AM1.5G) offers 7.2 mA/cm² above the band gap of 2.42 eV, of which a film 500 nm thick on a mirror, with no reflection at its front, absorbs 2.9 by direct transitions. With only the radiative loss of a perfect absorber with that gap, a film's efficiency would be 5.6%.", "Spin–orbit coupling, which is left out, narrows the least direct gap by 0.06 eV, and may move the onsets by as much."]}, "run_times": {"this_property": ["HSE06 single point with band energies (12 atoms, 30 k-points, bands at 5 k-points): 16 s on 16 vCPUs (Intel Xeon).", "r²SCAN+rVV10 single point with independent-particle optics (12 atoms, 60 k-points, 30-point k-mesh for the optics, 110 bands, k·p interpolation between the k-points): 49 s on 4 vCPUs (Intel Xeon).", "r²SCAN+rVV10 single point with independent-particle optics (12 atoms, 60 k-points, 1 k-point for the optics, 22 empty bands): 30 s on 4 vCPUs (Intel Xeon).", "Together these used 9.5 vCPU-minutes."]}}